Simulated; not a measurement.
{"formula": "InAl2Sb3", "space_group": "Cc", "property": "point defect", "of": {"defect": "Sn on In's site"}, "method": {"name": "HSE06 supercell at one k-point, with the atoms held where r²SCAN+rVV10 left them after a search in PBEsol, and corrected for its size", "program": "VASP 6.6.1, with our DFT code for the band gap and the permittivities, and pydefect 0.10.1 for the correction", "known_error": "Twenty donors' levels were 0.13 eV from measured ones on average, but the eight deeper than 0.1 eV were 0.3 off and the worst 1.2."}, "notes": ["Charges from +1 to −1 were calculated, in a supercell of 48 atoms whose images lie 11.7 Å apart. There, at one mean-value k-point, away from Γ, VASP relaxed twelve defect structures with PBEsol, and then, with r²SCAN+rVV10, the best at each charge that the defect held. A relaxation stops, often at its first step in the second functional, once it is predicted to gain under 4 meV more in the first or 8 meV in the second, and that gain is counted. One that runs out of steps may have up to 50 meV left. The size correction (after Kumagai and Oba) uses a static permittivity of 12.8 to 12.9 by axis.", "Only the nearest neighbours are listed, so longer bonds may be left out.", "The remaining notes are on the crystal's structure and ground state.", "The gap in r²SCAN+rVV10 is typically 20 to 30% too narrow, by our tests.", "With spin–orbit coupling a gap in r²SCAN+rVV10 is usually too narrow, so it needn't be nearer the real one than the gap without."], "caution": "Some of these results are doubtful; see the notes after them.", "structure": {"cell": {"a": 7.675, "b": 13.308, "c": 7.675, "beta": 109.31}, "sites": [["In", "4a", 0, 0.0856, 0], ["Al", "4a", 0.0003, 0.253, 0.5006], ["Al", "4a", 0.0006, 0.4171, 1.0001], ["Sb", "4a", 0.1111, 0.4177, 0.3686], ["Sb", "4a", 0.1311, 0.2583, 0.8701], ["Sb", "4a", 0.1344, 0.0909, 0.3869]], "relaxed_in": "r²SCAN+rVV10", "starting_structure": "a calculated one from the Alexandria database"}, "values": {"host_band_gap_eV": 1.62, "stable_charges": [1, 0, -1], "transition_levels": [{"charges": "+1/0", "above_valence_band_eV": 1.34, "below_conduction_band_eV": 0.28}, {"charges": "0/-1", "above_valence_band_eV": 1.52, "below_conduction_band_eV": 0.1}]}, "ground_state": {"method": "r²SCAN+rVV10", "program": "our DFT code", "energy_above_hull_meV_per_atom": 1, "magnetic_order": "none"}, "notes_on_the_results": {"notes": ["VASP then ran HSE06 on three of the defect's structures and on the perfect cell, with the atoms held. Those are the states that were stable in r²SCAN or might become so, and the hybrid hasn't tested any other charge. The valence-band top is the perfect cell's highest level, moved by r²SCAN's step from its k-point to the true top, and the gap of 1.6 eV is HSE06's by our DFT code. These values leave out spin–orbit coupling, which narrows the ground state's gap by 0.21 eV.", "As the Fermi level rises through the gap, the defect's charge goes from +1 to 0, then −1. (+1/0) lies 1.34 eV above the valence-band top and 0.28 eV below the conduction-band bottom. (0/−1) lies 1.52 eV above the valence-band top and 0.10 eV below the conduction-band bottom.", "Counting from the valence-band top, the study from r²SCAN+rVV10's energies, in the same gap, has (+1/0) at 1.22 eV; (0/−1) at 1.43 eV.", "At a charge of +1, it has 4 Sb at 2.83 Å, where In had 4 Sb at 2.81 Å. At a charge of 0, with one unpaired electron and 74% of the atoms' spin on one Sn and three Sb, it has 4 Sb at 2.87 to 2.91 Å, where In had 4 Sb at 2.81 Å. At a charge of −1, it has 3 Sb at 2.87 Å and 3 Al at 3.25 to 3.29 Å, where In had 4 Sb at 2.81 Å (of which 1 Sb is now 3.98 Å away), and lies 1.7 Å off the site.", "The charge 0 is stable by only 0.09 eV, which is within this method's error, so it may not be stable at all. The level (0/−1) lies so near the conduction-band bottom that the charge −1 may not be stable."]}, "run_times": {"this_property": ["Our DFT code, r²SCAN single point, 2 runs (12 atoms): 11 s (3×3×3 k-mesh) and 29 s (5×5×5 k-mesh) on 4 vCPUs (AMD EPYC).", "Our DFT code, r²SCAN single point with band energies (12 atoms, 3×3×3 k-mesh, bands at 72 k-points): 20 s on 16 vCPUs (AMD EPYC).", "Our DFT code, r²SCAN single point with band energies, 3 runs (12 atoms): from 13 s (3×3×3 k-mesh, bands at 8 k-points) to 20 s (4×4×4 k-mesh, bands at 4 k-points) on 4 vCPUs (AMD EPYC), summing to 53 s.", "Our DFT code, HSE06 single point with band energies (12 atoms, 36 k-points, bands at 2 k-points): 2.5 min on 16 vCPUs (AMD EPYC).", "Our DFT code, r²SCAN DFPT Γ-point phonons, permittivity and Born charges with their ground state (12 atoms, 4×4×4 k-mesh, 6×6×6 k-mesh for the density and further k-points of its own for the field's response): 7.3 min on 16 vCPUs (AMD EPYC).", "pydefect, finite-size charge corrections, 13 runs: 2 to 4 s each on 4 vCPUs (AMD EPYC), summing to 29 s.", "Its runs, timed or not, include those on the perfect crystal, and the semilocal search for the defect's structures."]}}